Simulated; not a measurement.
{"formula": "Na4Y3TiS8", "space_group": "R-3m", "property": "altermagnetism and spin splitting", "method": {"name": "r²SCAN", "program": "dft", "known_error": "Its classing of a given order agreed with a second analysis for all 137 antiferromagnets in our tests, so it is as sure as the calculated order and structure."}, "notes": ["These values belong to the calculated collinear order, which may well not be the real one, and another order would have others.", "The remaining notes are on the crystal's structure and ground state.", "r²SCAN can choose the wrong magnetic order, or give one to a crystal that really has none."], "caution": "The crystal's structure or ground state is in some doubt; see the notes after the results.", "values": {"is_altermagnet": false, "largest_spin_moment_within_a_sphere_μB": 0.83}, "structure": {"cell": {"a": 7.794, "c": 19.823}, "sites": [["Na", "3a", 0, 0, 0], ["Na", "9e", 0.5, 0, 0], ["Y", "9d", 0.5, 0, 0.5], ["Ti", "3b", 0, 0, 0.5], ["S", "6c", 0, 0, 0.244], ["S", "18h", 0.1583, 0.8417, 0.5738]], "relaxed_in": "r²SCAN", "starting_structure": "a calculated one from the Alexandria database"}, "ground_state": {"method": "r²SCAN", "program": "dft", "energy_above_hull_meV_per_atom": 32, "magnetic_order": "antiferromagnetic", "kind_of_order_is_decided_in_this_method": false}, "notes_on_the_results": {"notes": ["In the calculated order, spins are opposed in 2/3 of the Ti–Ti pairs at 7.79 Å and in 1/3 at 7.99 Å. The real crystal's pattern can be another.", "It isn't an altermagnet, since a translation takes one spin's atoms to the other's, which makes the two spins' bands the same at every k-point. None of the orders that were searched is one.", "The remaining notes are on the crystal's structure and ground state.", "The magnetic order is undecided, since the lowest states are too close to rank with confidence.", "The gap depends on the order: in r²SCAN and on the same k-points, another state, with a net moment of 1.0 μB per formula unit, has a gap that is 0.12 eV narrower.", "In its magnetic order, a distortion shifts atoms by up to 0.03 Å, which is averaged out in the structure that is given.", "Without a U, the gap in r²SCAN of a compound with moments on an open d shell can be several times too narrow."]}}